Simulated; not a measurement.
{"formula": "NbRuAs", "space_group": "F-43m", "property": "refractive index and optical absorption", "method": {"name": "r²SCAN by independent particles, moved to HSE06's gap, without excitons, local fields, phonons or spin–orbit coupling", "program": "dft", "known_error": "In our tests on 54 crystals with direct gaps over 1.2 eV, it missed the refractive index measured below the gap by 3% on average, while Abbe numbers were about a quarter too high, and absorption near the edge was often only half the measured."}, "notes": ["The onsets share the error of HSE06's gap. In our tests on 13 compounds of Ru, Rh or Os without moments, to which it gave under 2.3 eV, HSE06's gap was always wider than the measured one, by 0.35 eV on average.", "Coordinates of k are in the reciprocal axes of the conventional cell."], "caution": "Some of these results are doubtful; see the notes after them.", "structure": {"cell": {"a": 5.935}, "sites": [["Nb", "4a", 0, 0, 0], ["Ru", "4c", 0.25, 0.25, 0.25], ["As", "4b", 0.5, 0.5, 0.5]], "relaxed_in": "r²SCAN", "starting_structure": "a calculated one from the Alexandria database"}, "values": {"refractive_index_at_long_wavelengths": 4.21, "electronic_permittivity": 17.7, "refractive_index_at_589_nm": 5.22, "abbe_number": null, "onset_of_direct_absorption_at_1_per_μm_eV": 2.45, "onset_above_band_gap_eV": 1.42, "onset_of_direct_absorption_at_10_per_μm_eV": 2.48, "direct_absorption_at_589_nm_per_μm": 0, "efficiency_of_an_ideal_solar_cell_0.5_μm_thick_by_direct_absorption_percent": 4.3}, "ground_state": {"method": "r²SCAN", "program": "dft", "energy_above_hull_meV_per_atom": 0, "magnetic_order": "none"}, "notes_on_the_results": {"notes": ["Every transition is moved up by 0.53 eV, which makes the least direct gap 2.45 eV, as in HSE06. The band gap in HSE06 is 1.04 eV, and without phonons nothing is absorbed between the two.", "The transition across r²SCAN's least direct gap, at a point near k = (1, 0.05, 0), is allowed: its Kane energy 2|p|²/m is 1.10 eV, as a mean over polarisations. Another strong transition lies only 0.15 eV higher, and isn't counted.", "Up to 9 eV, the mean ε₂, smoothed by 0.1 eV, has peaks of 32 at 2.7 eV, 30 at 5.0 eV and 11 at 7.1 eV.", "The index rises by 2.5352 from 656 to 486 nm, for an Abbe number of 1.7, which doesn't count, since the crystal absorbs at or near those wavelengths.", "Sunlight (AM1.5G) offers 46.3 mA/cm² above the band gap of 1.04 eV, of which a film 500 nm thick on a mirror, with no reflection at its front, absorbs 6.8 by direct transitions. With only the radiative loss of a perfect absorber with that gap, a film's efficiency would be 4.3%. With so indirect a gap a real film also absorbs with a phonon's help, as silicon does, and could be far more efficient.", "The remaining notes are on the crystal's structure and ground state.", "At its size, the gap in r²SCAN is typically 20 to 40% too narrow, by our tests, and can be under half the real one."]}, "run_times": {"this_property": ["HSE06 single point with band energies, 2 runs (3 atoms, 7×7×7 k-mesh): 7 s (bands at 1 k-point) and 12 s (bands at 6 k-points) on 16 vCPUs (AMD EPYC).", "r²SCAN single point with independent-particle optics (3 atoms, 9×9×9 k-mesh, 44 bands, k·p interpolation between the k-points): 20 s on 4 vCPUs (AMD EPYC).", "r²SCAN single point with independent-particle optics (3 atoms, 9×9×9 k-mesh, 1 k-point for the optics, 16 empty bands): 6 s on 4 vCPUs (AMD EPYC).", "Together these used 6.8 vCPU-minutes."]}}